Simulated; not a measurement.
{"formula": "Re3B", "space_group": "Cmcm", "property": "relaxed structure and ground state", "method": {"name": "r²SCAN+rVV10", "program": "dft", "spin_orbit_shift_from": {"band gap": "r²SCAN+rVV10+SOC", "formation energy": "r²SCAN+rVV10+SOC"}, "in_general": "The crystal is relaxed with density functional theory in a plane-wave PAW code, using r²SCAN+rVV10, with spin. That is r²SCAN, a meta-GGA functional, with the nonlocal rVV10 term for dispersion forces. DFT starts from a learned potential's guess (PET-MAD or PET-OMat) where that lies near the starting structure, and from the starting structure too where the guess goes far. A few collinear magnetic orders are tried wherever a moment survives, and the relaxation keeps the starting symmetry unless such an order lowers it. All this is at 0 K, for perfectly ordered crystals, without zero-point energy, spin–orbit coupling or a Hubbard U.", "caveats": ["This is the usual orthorhombic Re₃B. A monoclinic form has been made under high pressure, of which we have no coordinates."]}, "values": {"volume_Å3_per_atom": 12.24, "density_g_per_cm3": 19.32, "formation_energy_eV_per_atom": -0.229, "cohesive_energy_eV_per_atom": 7.8, "band_gap_eV": 0.0, "formation_energy_with_spin_orbit_eV_per_atom": -0.196, "band_gap_with_spin_orbit_eV": 0.0, "magnetic_order": "none"}, "structure": {"cell": {"a": 2.89, "b": 9.327, "c": 7.263}, "sites": [["Re", "4c", 0, 0.0753, 0.25], ["Re", "8f", 0, 0.3666, 0.0643], ["B", "4c", 0, 0.7542, 0.25]], "relaxed_in": "r²SCAN+rVV10", "starting_structure": "a measured one from the Crystallography Open Database", "before_relaxation": {"space_group": "Cmcm", "cell": {"a": 2.89, "b": 9.313, "c": 7.258}, "sites": [["Re", "4c", 0, 0.0738, 0.25], ["Re", "8f", 0, 0.3655, 0.062], ["B", "4c", 0, 0.756, 0.25]]}}, "measured": ["Measured at an unlisted temperature: a = 2.890 Å, b = 9.313 Å and c = 7.258 Å (Acta Chemica Scandinavica, 1960; COD 1511311). The relaxed volume is 0.2% larger. In the measured cell, the relaxed fractional coordinates put every atom within 0.02 Å of its measured place."], "notes_on_the_results": {"notes": ["Relaxed Re₃B: space group Cmcm, 8 atoms in the primitive cell, 12.24 Å³ per atom, 19.32 g/cm³", "Neighbours: Re1 has 2 B at 2.21 Å (82° apart) and 12 Re at 2.76 to 3.03 Å. Re2 has 3 B (2 at 2.24 and 1 at 2.55 Å, the nearest two 80° apart) and 11 Re at 2.66 to 3.03 Å. B has 8 Re (2 at 2.21, 4 at 2.24 and 2 at 2.55 Å).", "Formation energy: −0.229 eV per atom, from hcp Re (space group P6_3/mmc) and α-rhombohedral B (space group R-3m).", "Magnetism: no moments. No lower state came from starting with parallel spins.", "Band gap (r²SCAN+rVV10): none, so it is a metal. The density of states at the Fermi level, averaged over about 0.1 eV, is 0.54 per eV per atom.", "In r²SCAN+rVV10 it is a metal with spin–orbit coupling and without it. The coupling raises the density of states at the Fermi level by 0.01 per eV per atom, to 0.55.", "In r²SCAN+rVV10 the coupling raises the formation energy by 0.033 eV per atom, to −0.196."]}, "run_times": {"this_calculation": ["r²SCAN+rVV10 single point, 5 runs (8 atoms): from 10 s (320 k-points, light settings) to 19 s (960 k-points) on 4 vCPUs (Intel Xeon), summing to 67 s.", "r²SCAN+rVV10 relaxation, 2 runs (8 atoms): 7 s (960 k-points, 5 steps) and 10 s (432 k-points, 6 steps) on 16 vCPUs (AMD EPYC).", "r²SCAN+rVV10 single point with band energies (8 atoms, 432 k-points, bands at 396 k-points): 7 s on 16 vCPUs (AMD EPYC).", "r²SCAN+rVV10 single point with density of states (8 atoms, 192 k-points, 1,536-point k-mesh for the density of states): 5 s on 16 vCPUs (AMD EPYC).", "r²SCAN+rVV10+SOC single point with density of states (8 atoms, 192 k-points, 1,536-point k-mesh for the density of states): 30 s on 16 vCPUs (AMD EPYC).", "Together these used 20 vCPU-minutes."]}}